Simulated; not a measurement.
{"property": "XPS core-level shifts at a defect", "host": "zinc-blende ZnSe", "formula": "ZnSe", "space_group": "F-43m", "defect": "Cl on a site of Se next to a vacancy of Zn", "symbol": "Cl_Se–v_Zn(-1)", "charge": -1, "series": ["Core-level shifts of Cl in zinc-blende ZnSe", "Core-level shifts of the host's atoms around a guest on a site of Se next to a vacancy of Zn in zinc-blende ZnSe"], "method": "Every value is calculated by DFT, and not measured, in the plane-wave PAW program VASP 6.6.1. The cell has 216 sites, on a lattice from r²SCAN in our DFT code, with one mean-value k-point, a cutoff of 320 eV, a finer grid for the density than usual and the PAW files Cl_GW, Se_GW and Zn. The start is the lowest state of this charge in an earlier search of many sites, shapes and spins, in r²SCAN and HSE06. Its relaxation is in the meta-GGA r²SCAN, as a closed shell. That state's bonds, charges and core levels are used to choose at most three atoms, within 5.5 Å of the defect. On that structure, r²SCAN, the screened hybrid HSE06 and the GGA PBEsol give each one's binding energy as the difference of two total energies (ΔSCF), without and with a whole core hole. Its electron leaves the cell, the valence electrons relax, and the atoms and the other core electrons are held. The hole has no spin, and there is no spin–orbit coupling. Such an energy holds a constant of the PAW file, so only its shift is given, from a reference in the same supercell. Our own code aligns each cell with the perfect one by its far atoms' core levels, and takes out the potential of a charged defect's images, as Kumagai and Oba's point charges (Phys. Rev. B 89, 195205) in the crystal's calculated static permittivity. Bader charges are from critic2, with the smooth valence density summed in the whole density's basins, so they can differ from all-electron ones. The warm-ups start from neutral atoms' density, which in a charged cell draws a harmless warning from VASP's mixer (BRMIX).", "definitions": "A positive shift is to a higher binding energy. It's that between two peaks of one sample, with one Fermi level, in the limit of few defects. A defect that moves the Fermi level also moves all the peaks together, which isn't counted. A charged defect's own potential is counted, with no screening by free carriers or by a nearby defect of the other sign. The initial-state part is from the Kohn–Sham core level in the ground state, and the screening part is the rest, which is negative where the electrons screen the hole better than at the reference. The final state is the one that an SCF with a closed shell reached, and there are no satellites, widths or intensities. Few atoms lie beside a dilute defect, so a shift doesn't show that its peak could be seen. A small v is a vacancy.", "lab_check": "This method missed its lab check, whose mark was a mean miss of 25%. On 36 shifts of a host's atom with one or two known bonds changed, r²SCAN's mean miss was 0.63 eV, or 56% of the measured shifts' mean size (59% in HSE06 and 52% in PBEsol). Of the 34 that were measured at 0.3 eV or more, it gave 33 the right sign and 1 almost no shift, but it gave the smaller shift of Si–H in silicon the wrong sign. All are lines of O, C, Si, Ge or As, so no metal's line was checked, and none was measured at a lone defect in a bulk crystal. They are of the same bond at a surface, at an interface or in a film, where its strain, screening and charge differ. Our shift was too large in 13 of the 14 where our defect was charged (mostly O–H), and too small in 15 of the 22 where it was neutral. On 6 shifts between two forms of a guest, mostly in heavily doped or implanted samples, r²SCAN's mean miss was 2.55 eV (89%), with every sign right. Most of that miss is from two shifts in SiO₂ between forms of opposite charge, which it made about 2.5 times too large.", "known_error": "In our tests in r²SCAN, a cell about twice as large moved 35 shifts at 16 charged defects by a mean 0.02 eV (1.5% of their mean size) and at most 0.08, and 12 shifts at 6 neutral ones by a mean 0.04 eV (6%) and at most 0.15, at a deep defect in silicon. A cutoff of 600 eV with harder PAW files for the light elements moved 20 shifts by a mean 0.01 eV (0.7%). Like atoms' core levels in the perfect cells differ by up to 0.04 eV, and mostly by under 0.01, so a shift of under 0.1 eV means little. Searching 61 defects again, with three times the random moves, found a lower state at 7 of their 183 stable charges (4%).", "lines": [{"line": "Cl 2p", "atom": "Cl1", "which": "the defect's own Cl", "neighbours_in_r²SCAN": "3 Zn at 2.47 to 2.48 Å", "Bader_charge_in_r²SCAN_e": -0.64, "against": "the line of Cl_Se(+1) in the same crystal", "shift_eV": {"r²SCAN": -0.79, "HSE06": -0.82, "PBEsol": -0.72}, "agreement_between_methods": "The three methods agree on the sign. They span 0.10 eV, or 13% of their mean size.", "parts_in_r²SCAN_eV": {"initial_state": -0.92, "screening": 0.13}, "alignment_and_images_included_in_r²SCAN_eV": -0.51, "reference_sites_in_r²SCAN": [{"neighbours": "4 Zn at 2.62 to 2.63 Å", "Bader_charge_e": -0.67}]}, {"line": "Zn 2p", "atom": "Zn6", "which": "the Zn whose bonds the defect changes most, or one of several such, which is on or near a site of its own, 2.5 Å from the nearest part of the defect", "neighbours_in_r²SCAN": "3 Se at 2.43 to 2.44 Å and 1 Cl at 2.48 Å", "Bader_charge_in_r²SCAN_e": 0.86, "against": "the line of Zn in the perfect crystal", "shift_eV": {"r²SCAN": 0.07, "HSE06": 0.08, "PBEsol": 0.03}, "agreement_between_methods": "The three methods agree that it's within 0.1 eV of zero. They span 0.05 eV.", "parts_in_r²SCAN_eV": {"initial_state": -0.09, "screening": 0.16}, "alignment_and_images_included_in_r²SCAN_eV": -0.27, "reference_sites_in_r²SCAN": [{"neighbours": "4 Se at 2.45 Å", "Bader_charge_e": 0.8}]}, {"line": "Se 3d", "atom": "Se3", "which": "the Se whose bonds the defect changes most, or one of several such, which is on or near a site of its own, 2.3 Å from the nearest part of the defect", "neighbours_in_r²SCAN": "3 Zn at 2.38 to 2.40 Å", "Bader_charge_in_r²SCAN_e": -0.74, "against": "the line of Se in the perfect crystal", "shift_eV": {"r²SCAN": -1.04, "HSE06": -1.08, "PBEsol": -0.96}, "agreement_between_methods": "The three methods agree on the sign. They span 0.12 eV, or 12% of their mean size.", "parts_in_r²SCAN_eV": {"initial_state": -1.07, "screening": 0.03}, "alignment_and_images_included_in_r²SCAN_eV": -0.27, "reference_sites_in_r²SCAN": [{"neighbours": "4 Zn at 2.45 Å", "Bader_charge_e": -0.8}]}], "structure_in_r²SCAN": {"shape": "One Cl lies on a 4-fold site of Se, with 3 Zn at 2.47 to 2.48 Å. A 4-fold site of Zn is empty, 2.67 Å from the Cl.", "largest_force_eV_per_Å": 0.03, "triplet_above_the_closed_shell_at_this_structure_and_k_point_eV": 2.33, "nearest_and_most_shifted_atoms": {"columns": "atom, x, y and z (Å from the defect's middle), Bader charge (e), and initial-state shift (eV; Cl 2p, Se 3d and Zn 2p) from its own site in the perfect crystal, or for one of the defect's own atoms from its reference", "rows": ["Cl1 0.773 0.770 0.772 -0.64 -0.92", "Se2 -2.081 -2.077 0.543 -0.74 -1.07", "Se3 0.542 -2.081 -2.080 -0.74 -1.07", "Se4 -2.082 0.548 -2.080 -0.74 -1.07", "Zn5 2.107 2.107 -0.818 +0.86 -0.09", "Zn6 -0.819 2.112 2.111 +0.86 -0.09", "Zn7 2.118 -0.826 2.116 +0.86 -0.08", "Se8 3.483 0.657 3.483 -0.80 -0.11", "Se9 3.481 3.483 0.654 -0.80 -0.12", "Se10 0.654 3.485 3.483 -0.80 -0.12", "Zn11 -3.526 -0.699 -3.525 +0.79 -0.55", "Zn12 -3.527 -3.523 -0.704 +0.79 -0.56", "Zn13 -0.711 -3.524 -3.526 +0.79 -0.56", "Zn14 -3.562 -0.870 1.962 +0.79 -0.50", "Zn15 1.964 -0.873 -3.558 +0.79 -0.50", "Zn16 1.964 -3.558 -0.873 +0.79 -0.50", "Zn17 -3.563 1.966 -0.874 +0.79 -0.50"]}, "references": {"Cl_Se(+1)": "One Cl lies on a 4-fold site of Se, with 4 Zn at 2.62 to 2.63 Å."}, "primitive_cell_Å": ["2.8333 -2.8333 0.0000", "-2.8333 0.0000 -2.8333", "2.8333 2.8333 0.0000"], "supercell_matrix": [[-3, 0, 3], [-3, 0, -3], [-3, -6, -3]], "nearest_image_Å": 17}, "run_times": ["r²SCAN relaxation in VASP, with core levels and a triplet's single point, 2 runs (215 to 216 atoms): 1,691 to 2,034 s each on 16 vCPUs (AMD EPYC, Intel Xeon).", "r²SCAN relaxation of the perfect cell in VASP, with core levels (216 atoms): 1,270 s on 16 vCPUs (AMD EPYC).", "r²SCAN single point in VASP, and its Bader charges in critic2, 3 runs (215 to 216 atoms): 962 to 1,450 s each on 16 vCPUs (AMD EPYC).", "r²SCAN single points without a core hole and with each, in VASP, from a semilocal warm-up, 4 runs (215 to 216 atoms): 1,303 to 3,226 s each on 16 vCPUs (AMD EPYC, Intel Xeon).", "HSE06 single point without a core hole, in VASP, from a semilocal warm-up, 3 runs (215 to 216 atoms): 5,213 to 6,260 s each on 16 vCPUs (AMD EPYC, Intel Xeon).", "HSE06 single point with a core hole, in VASP, from a semilocal warm-up, 6 runs (215 to 216 atoms): 5,451 to 7,728 s each on 16 vCPUs (AMD EPYC, Intel Xeon).", "PBEsol single points without a core hole and with each, in VASP, from a semilocal warm-up, 4 runs (215 to 216 atoms): 709 to 1,593 s each on 16 vCPUs (AMD EPYC, Intel Xeon).", "PBEsol single point without a core hole, in VASP, from a semilocal warm-up (216 atoms): 450 s on 16 vCPUs (AMD EPYC)."]}